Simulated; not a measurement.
{"formula": "CsCoUSe3", "space_group": "P2_1/m", "property": "altermagnetism and spin splitting", "method": {"name": "r²SCAN+rVV10", "program": "dft", "known_error": "Its classing of a given order agreed with a second analysis for all 137 antiferromagnets in our tests, so it is as sure as the calculated order and structure."}, "notes": ["In the calculated order, spins are parallel out to 2.86 Å, and opposed in all of the Co–U pairs at 3.33 Å and in none of the Co–Co pairs at 4.12 Å. The real crystal's pattern can be another.", "The values leave out spin–orbit coupling.", "The remaining notes are on the crystal's structure and ground state.", "A partly filled 5f shell has several states in r²SCAN, and a calculation can end in one that is up to 0.1 eV per atom above the lowest, with another gap and another ranking of the magnetic orders.", "The moments on uranium are the spins alone, without the orbital moment, which opposes the spin and is usually as large or larger. The real moments on uranium, and their order, may be quite different, or they may vanish.", "r²SCAN puts the filled 5f levels of uranium too high and the empty ones too low, which can close a gap.", "Without a U, r²SCAN+rVV10 can turn an insulating sulfide or selenide with moments into a metal, as r²SCAN did GaV₄S₈ in our tests, though most such metals had no gap in HSE06 either.", "r²SCAN+rVV10 can give a metal moments that are too large, or that the real one lacks, and can choose the wrong order.", "r²SCAN puts the magnetic metals Cr, Fe and Co too low in energy beside many of their compounds, so this crystal's energy above the hull may be too high."], "structure": {"cell": {"a": 9.66, "b": 4.118, "c": 9.943, "beta": 112.26}, "sites": [["Cs", "2e", 0.2145, 0.25, 0.2468], ["Co", "2e", 0.0851, 0.25, 0.5953], ["U", "2e", 0.6839, 0.25, 0.1576], ["Se", "2e", 0.1184, 0.25, 0.8549], ["Se", "2e", 0.5255, 0.25, 0.8435], ["Se", "2e", 0.8123, 0.25, 0.4666]], "relaxed_in": "r²SCAN+rVV10", "starting_structure": "a calculated one from the Alexandria database"}, "values": {"is_altermagnet": false, "largest_spin_moment_within_a_sphere_μB": 2.18}, "ground_state": {"method": "r²SCAN+rVV10", "program": "dft", "energy_above_hull_meV_per_atom": 9, "magnetic_order": "antiferromagnetic"}, "notes_on_the_results": {"notes": ["It isn't an altermagnet, since a translation takes one spin's atoms to the other's, which makes the two spins' bands the same at every k-point. None of the orders that were searched is one."]}}